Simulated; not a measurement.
{"formula": "RhP2", "space_group": "P2_1/c", "property": "point defect", "of": {"defect": "P vacancy", "site": ["P", "4e", 0.3398, 0.6198, 0.1335]}, "method": {"name": "r²SCAN supercell at one k-point, searched from several starting structures in PBEsol, corrected for its size, and set against HSE06's band edges", "program": "VASP 6.6.1, with our DFT code for the band edges and the permittivity, and pydefect 0.10.1 for the correction", "known_error": "This sort of defect wasn't checked systematically, but donors' levels deeper than 0.1 eV were 0.4 eV from measured ones on average, and anion vacancies' 0.6 eV; formation energies were 0.5 eV off for Schottky and Frenkel pairs, nearly all in halides, and a like calculation of neutral oxygen vacancies was 0.8 eV off."}, "caution": "Some of these results are doubtful; see the notes after them.", "structure": {"cell": {"a": 5.766, "b": 5.81, "c": 5.858, "beta": 112.47}, "sites": [["Rh", "4e", 0.2278, 0.0016, 0.2105], ["P", "4e", 0.1656, 0.1226, 0.813], ["P", "4e", 0.3398, 0.6198, 0.1335]], "relaxed_in": "r²SCAN", "starting_structure": "a calculated one from the Materials Project"}, "values": {"host_band_gap_eV": 0.82, "stable_charges": [1, 0, -1], "further_charges_may_be_stable": true, "transition_levels": [{"charges": "+1/0", "above_valence_band_eV": 0.44, "below_conduction_band_eV": 0.38}, {"charges": "0/-1", "above_valence_band_eV": 0.6, "below_conduction_band_eV": 0.22}], "formation_energy_with_fermi_level_at_valence_band_top_eV": {"+1": 2.09, "0": 2.53, "-1": 3.13, "-2": 4.22, "-3": 5.31}, "formation_energy_with_fermi_level_in_mid_gap_eV": 2.5, "growth_for_these_energies": {"favours_the_defect": "most", "chemical_potentials_from_elements_at_0_K_eV": {"P": -0.64}, "in_equilibrium_with": ["solid Rh₂P from the Materials Project"]}, "opposite_growth": {"chemical_potentials_from_elements_at_0_K_eV": {"P": -0.45}, "in_equilibrium_with": ["solid RhP₃ from the Materials Project"], "adds_to_formation_energy_eV": 0.19}, "unpaired_electrons": {"+1": 0, "0": 1, "-1": 2}, "capture_of_a_carrier": {"charge_before": 0, "captures": "hole", "zero_phonon_line_eV": 0.44, "relaxation_energy_eV": 0.07, "mean_phonon_energy_meV": null, "huang_rhys_factor": null, "classical_barrier_to_nonradiative_capture_eV": null, "emission_peak_if_radiative_eV": 0.37, "emission_width_at_300_K_eV": 0.14}}, "ground_state": {"method": "r²SCAN", "program": "our DFT code", "energy_above_hull_meV_per_atom": 0, "magnetic_order": "none"}, "notes_on_the_results": {"notes": ["Charges from +3 to −3 were calculated, in a supercell of 72 atoms whose images lie 10.9 Å apart. There, at one mean-value k-point, away from Γ, VASP relaxed 20 defect structures with PBEsol, and then, with r²SCAN, the best at each charge that the defect held. A relaxation stops, often at its first step in the second functional, once it is predicted to gain under 4 meV more in the first or 8 meV in the second, and that gain is counted. One that runs out of steps may have up to 50 meV left. The size correction (after Kumagai and Oba) uses a static permittivity of 24 to 27 by axis. Of two sites it is on the one that is lowest at a charge of +1, by 0.31 eV in PBEsol. Its other charges were started only there, and on another site its levels may differ.", "Aligned by the mean electrostatic potential, HSE06's valence-band top lies 0.26 eV below r²SCAN's, and its conduction-band bottom 0.09 eV above r²SCAN's, whose gap is 0.47 eV with the supercell's settings. Unless it is said below, a deep level stays put while those edges move, so its depth changes by that edge's shift.", "At a charge of +1, its nearest P (at first 2.22 Å away) moves about 0.2 Å inwards, and its 3 nearest Rh (at first 2.41 Å away) move about 0.05 Å outwards. At a charge of 0, with one unpaired electron and 40% of the atoms' spin on one Rh and one P, its nearest P (at first 2.22 Å away) moves about 0.2 Å inwards, and its 3 nearest Rh (at first 2.41 Å away) move about 0.05 Å outwards. At a charge of −1, with two unpaired electrons and 37% of the atoms' spin on two Rh, its nearest P (at first 2.22 Å away) moves about 0.2 Å inwards, and its 3 nearest Rh (at first 2.41 Å away) move about 0.05 Å outwards.", "At a charge of 0 the defect can capture a hole from the valence-band top, which frees 0.44 eV. The atoms then move, by 0.8 amu^½ Å in mass-weighted distance, and give 0.07 eV to phonons, so the emission peaks at 0.37 eV. Of that relaxation, 0.02 eV is the correction for the cell's size, mostly for the ions' polarisation beyond it. The motion and its forces are only those within the cell. They relax too little within the cell for the phonons' energy to be told from noise, but by a classical estimate the band is 0.14 eV wide at half its height at 300 K. As it came, that energy is 32 meV, for a Huang–Rhys factor of 2.3, which is only for information. The two states' parabolas cross 0.48 eV up, which is the classical barrier to capture without light. Any error in HSE06's gap passes into these energies. With so little relaxation the barrier can't be told from noise either. In our tests in GaN, this method's emission peaks were 0.15 to 0.9 eV too low.", "A separate search, for the crystal's doping limits, found this defect lower, with a formation energy at the valence-band top of 2.85 eV at a charge of −1, though perhaps on another site. So a stable charge or a level may be missing or wrong here.", "At a charge of −2 and −3, where it isn't stable, the last carriers may be the band's own, which only so small a cell holds near the defect. The charge 0 is stable by only 0.08 eV, which is within this method's error, so it may not be stable at all. Each charge's spin was chosen in PBEsol, at a k-point that splits degenerate levels, so a higher one may be the true one.", "The remaining notes are on the crystal's structure and ground state.", "In r²SCAN, a gap as narrow as this crystal's is often half the real one, or less."]}, "run_times": {"this_property": ["Our DFT code, r²SCAN single point (12 atoms, 48 k-points): 8 s on 4 vCPUs (AMD EPYC).", "Our DFT code, HSE06 single point with band energies (12 atoms, 90 k-points, bands at 7 k-points): 2.0 min on 16 vCPUs (AMD EPYC).", "Our DFT code, r²SCAN single point with band energies (12 atoms, 5×5×5 k-mesh, bands at 4 k-points): 10 s on 4 vCPUs (AMD EPYC).", "Our DFT code, r²SCAN DFPT Γ-point phonons, permittivity and Born charges with their ground state (12 atoms, 128 k-points, 520-point k-mesh for the density and further k-points of its own for the field's response): 2.2 min on 16 vCPUs (AMD EPYC).", "pydefect, finite-size charge corrections, 24 runs: 2 to 4 s each on 4 vCPUs (AMD EPYC), summing to 63 s.", "Its runs, timed or not, include those on the perfect crystal, and any on an element, but not those behind its hull of competing phases."]}}